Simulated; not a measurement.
{"formula": "MgV3O6", "space_group": "P1", "property": "band gap", "method": {"name": "HSE06, without phonons or spin–orbit coupling", "program": "dft", "known_error": "In our tests on seven magnetic oxides of Ti or V, HSE06's gap was 0.9 to 2.2 eV wider than the measured one."}, "notes": ["The least direct gap is taken within one spin.", "HSE06 can hold up moments and open a false gap in a compound that is really a metal, as many with one d electron or a mixed valence are.", "Coordinates of k are in the reciprocal axes of the conventional cell.", "The remaining notes are on the crystal's structure and ground state.", "r²SCAN+U can choose the wrong magnetic order, or give one to a crystal that really has none."], "caution": "The crystal's structure or ground state is in some doubt; see the notes after the results.", "values": {"band_gap_eV": 1.72, "gap_type": "indirect", "valence_top_at": "zone-boundary point k = (0, 0.5, 0)", "conduction_bottom_at": "zone-boundary point k = (0.5, 0, −0.5)", "least_direct_gap_eV": 1.96, "least_direct_gap_at": "zone-boundary point k = (0.5, −0.5, 0)", "sizes_of_the_largest_moments_within_atomic_spheres_μB": {"V": 1.46}}, "structure": {"cell": {"a": 5.068, "b": 4.995, "c": 5.375, "alpha": 105.96, "beta": 104.71, "gamma": 111.2}, "sites": [["Mg", "1a", 0, 0, 0], ["V", "1a", 0.4508, 0.5509, 0.5042], ["V", "1a", 0.6522, 0.3981, 0.9883], ["V", "1a", 0.8286, 0.2012, 0.4721], ["O", "1a", 0.0233, 0.4011, 0.2527], ["O", "1a", 0.2758, 0.3349, 0.6969], ["O", "1a", 0.4467, 0.2172, 0.2246], ["O", "1a", 0.6277, 0.9773, 0.6977], ["O", "1a", 0.746, 0.8005, 0.222], ["O", "1a", 0.8384, 0.5692, 0.7342]], "relaxed_in": "r²SCAN+U (U = 1 eV on V)", "starting_structure": "a calculated one from the Materials Project"}, "ground_state": {"method": "r²SCAN+U", "program": "dft", "energy_above_hull_meV_per_atom": 95, "band_gap_eV": 0.43, "magnetic_order": "ferromagnetic"}, "notes_on_the_results": {"notes": ["Both edges belong to the majority spin.", "The remaining notes are on the crystal's structure and ground state.", "Another structure of this formula, one from the Materials Project in space group P1 too but with its atoms arranged differently, lies 17 meV per atom below the crystal."]}, "run_times": {"this_property": ["HSE06 single point with band energies (10 atoms, 80 k-points, bands at 7 k-points, spin-polarised): 55 s on 16 vCPUs (AMD EPYC)."]}}